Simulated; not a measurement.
{"material": "amorphous Zn₀.₉Si₀.₁O₁.₁ on 4H-SiC", "family": "amorphous insulators on GaN and silicon carbide", "design": {"channel": "4H-SiC", "host": "Zn", "guest": "Si", "share": 0.1, "nitrogen": 0}, "what": "one cell of amorphous Zn₀.₉Si₀.₁O₁.₁", "formula": "Zn58O72Si7", "method": "Quenched from the melt with the learned potential PET-MAD, which also gave the vibrations, and relaxed with its cell in r²SCAN (our DFT code). The gap with vibrations is from one snapshot, so its difference from the gap at rest is noisy. A gap is at Γ. It passes over one filled level for every 20 anions, and up to as many empty ones that are spread over fewer than ten atoms. The optical permittivity is from r²SCAN in VASP.", "check_against_measurements": {"summary": "Barriers for holes were compared with 18 photoemission values from three groups, mostly of simple oxides on GaN. A change of insulator within one group's values was 0.63 eV off, against 1.03 eV for predicting no change, but among the metal oxides alone it was hardly better than predicting no change. Barriers for electrons failed the same check (1.6 eV off, no better than no change), and oxynitrides, the interface's own dipole and the other properties are unchecked.", "properties": {"barrier for holes": {"bar": "missed, with an error in a change of 0.63 eV, where 0.5 was allowed and predicting no change gives 1.03", "least_change_taken_as_resolved": "0.65 eV"}}, "failed": {"barrier for electrons": "an error in a change of 1.63 eV, against a bar of 0.50 and 1.60 for predicting no change"}}, "known_limit": "Against 12 measured cases on GaN and SiC, ten of this method's conduction edges were within about 0.8 eV, as often high as low. MgO's was about 3 eV too low, and that of an oxide of Al and Ti 1.5 eV too high. So a change in the barrier for electrons between insulators was no better than predicting none.", "caveats": ["By our own rule, a cell is partly crystallised if its cations' strongest Bragg peak is over half a perfect crystal's. Glassy ones have 0.15 to 0.4 of it, and some lie between.", "The hybrid's gaps of these glasses can miss those of real films by about 2 eV either way. Silica's is 9.9 eV against a measured 8.9 (Afanas'ev and Stesmans, 2000), and MgO's barriers on GaN are 2.3 eV for holes and 0.1 for electrons, against a measured 1.2 and 2.8 (Supardan and colleagues, 2019)."], "quench_ps": 15.3, "partly_crystallised": false, "density_g_cm3": 4.811, "optical_permittivity_zz": 3.625, "gap_ev": {"r2scan": 1.717, "hse06": 2.958, "dielectric_dependent_pbe0": 3.941, "dielectric_dependent_pbe0_with_vibrations": 3.795}, "cations": {"Si": {"anions_around": 4.0, "median_bond_angstrom": 1.635}, "Zn": {"anions_around": 4.0, "median_bond_angstrom": 1.977}}, "largest_force_left_ev_angstrom": 0.029, "structure_from_learned_potential": {"lattice_angstrom": [[12.204, 0.0, 0.0], [0.0, 12.204, 0.0], [0.0, 0.0, 12.204]], "sites_fractional": [["O", 0.5752, 0.7122, 0.7014], ["Zn", 0.2827, 0.4893, 0.6324], ["O", 0.957, 0.5278, 0.8273], ["O", 0.9253, 0.8447, 0.8897], ["Zn", 0.5695, 0.0373, 0.6338], ["Zn", 0.867, 0.2093, 0.8162], ["Zn", 0.8741, 0.5881, 0.1441], ["Zn", 0.8358, 0.5891, 0.5708], ["Zn", 0.0076, 0.1994, 0.6164], ["O", 0.8013, 0.2083, 0.654], ["O", 0.3328, 0.0691, 0.4123], ["O", 0.8958, 0.035, 0.2535], ["O", 0.1309, 0.4272, 0.4165], ["Zn", 0.0496, 0.4121, 0.777], ["O", 0.9981, 0.6554, 0.0658], ["O", 0.4157, 0.8601, 0.1301], ["O", 0.4918, 0.909, 0.5553], ["O", 0.0866, 0.7404, 0.5722], ["Si", 0.8153, 0.7625, 0.3467], ["O", 0.7642, 0.4562, 0.5258], ["O", 0.2509, 0.8241, 0.28], ["Si", 0.4842, 0.3574, 0.9922], ["Zn", 0.2824, 0.7318, 0.9814], ["O", 0.1543, 0.1522, 0.5685], ["Zn", 0.4891, 0.5613, 0.3176], ["O", 0.4128, 0.6904, 0.2858], ["O", 0.7933, 0.2213, 0.1395], ["O", 0.2569, 0.2219, 0.8174], ["O", 0.3962, 0.132, 0.142], ["Zn", 0.706, 0.7862, 0.6689], ["O", 0.782, 0.4867, 0.0593], ["O", 0.0531, 0.8678, 0.1336], ["Zn", 0.2365, 0.7694, 0.5887], ["Zn", 0.8172, 0.3096, 0.5319], ["O", 0.9286, 0.818, 0.3938], ["Zn", 0.9189, 0.8013, 0.0917], ["Zn", 0.324, 0.6414, 0.7875], ["O", 0.7834, 0.661, 0.4235], ["Zn", 0.4363, 0.1442, 0.8229], ["O", 0.4145, 0.7316, 0.8888], ["Zn", 0.1179, 0.1768, 0.8795], ["Zn", 0.05, 0.48, 0.285], ["Zn", 0.2815, 0.3678, 0.4151], ["Zn", 0.0547, 0.6068, 0.922], ["O", 0.3192, 0.8525, 0.7172], ["Zn", 0.8602, 0.4502, 0.9175], ["O", 0.4633, 0.2952, 0.8756], ["O", 0.1058, 0.6343, 0.3043], ["Si", 0.0938, 0.372, 0.0372], ["Zn", 0.3441, 0.9928, 0.0759], ["O", 0.7149, 0.8575, 0.3452], ["O", 0.1421, 0.4372, 0.9289], ["O", 0.6086, 0.4974, 0.3733], ["O", 0.9623, 0.3699, 0.0298], ["O", 0.9751, 0.3307, 0.5328], ["Zn", 0.6301, 0.9169, 0.4677], ["O", 0.8028, 0.904, 0.072], ["Zn", 0.2434, 0.1884, 0.137], ["O", 0.89, 0.4713, 0.2637], ["Zn", 0.0584, 0.0069, 0.213], ["O", 0.0398, 0.0359, 0.9045], ["Si", 0.0511, 0.4403, 0.5243], ["O", 0.7819, 0.1319, 0.9334], ["Zn", 0.4493, 0.7774, 0.6387], ["Zn", 0.5688, 0.7342, 0.8578], ["Zn", 0.9742, 0.7667, 0.6695], ["Zn", 0.7743, 0.8175, 0.9333], ["O", 0.7511, 0.2375, 0.3972], ["O", 0.3641, 0.3724, 0.0482], ["Zn", 0.3596, 0.004, 0.5592], ["O", 0.5672, 0.3826, 0.6711], ["O", 0.325, 0.3475, 0.5656], ["O", 0.2265, 0.9166, 0.5311], ["Zn", 0.9502, 0.9781, 0.3996], ["Zn", 0.8135, 0.0484, 0.6149], ["O", 0.6359, 0.0285, 0.1184], ["O", 0.8372, 0.7066, 0.6706], ["Zn", 0.7681, 0.5098, 0.366], ["Zn", 0.607, 0.436, 0.5198], ["O", 0.102, 0.0317, 0.3616], ["Zn", 0.2596, 0.6095, 0.3069], ["O", 0.5321, 0.4765, 0.9489], ["Zn", 0.7131, 0.9168, 0.2017], ["O", 0.6443, 0.897, 0.874], ["Zn", 0.0985, 0.9907, 0.5803], ["Zn", 0.5687, 0.9652, 0.9943], ["Zn", 0.7171, 0.2661, 0.9939], ["Zn", 0.8067, 0.0652, 0.074], ["Zn", 0.1198, 0.9516, 0.0146], ["O", 0.5606, 0.1766, 0.2993], ["O", 0.5776, 0.2967, 0.0645], ["O", 0.4347, 0.0201, 0.9292], ["O", 0.1244, 0.4484, 0.6373], ["Zn", 0.3848, 0.8932, 0.8537], ["O", 0.686, 0.6906, 0.9487], ["O", 0.0516, 0.9066, 0.7297], ["O", 0.1436, 0.2476, 0.028], ["O", 0.1802, 0.6829, 0.8597], ["O", 0.7088, 0.9312, 0.6129], ["O", 0.8308, 0.7245, 0.2192], ["Si", 0.966, 0.9541, 0.827], ["Zn", 0.6712, 0.2749, 0.7347], ["O", 0.1916, 0.0406, 0.1267], ["Zn", 0.4629, 0.2706, 0.6038], ["Zn", 0.2585, 0.2217, 0.6609], ["Zn", 0.1124, 0.7253, 0.1706], ["Zn", 0.2928, 0.3963, 0.1863], ["Zn", 0.5544, 0.1605, 0.1419], ["O", 0.0146, 0.2518, 0.7746], ["Zn", 0.7102, 0.0339, 0.8292], ["O", 0.7611, 0.3383, 0.8581], ["Zn", 0.4951, 0.447, 0.7904], ["O", 0.5582, 0.2854, 0.4819], ["O", 0.9772, 0.5482, 0.4999], ["O", 0.3311, 0.6461, 0.6204], ["O", 0.6007, 0.1284, 0.76], ["O", 0.3456, 0.4781, 0.3123], ["O", 0.2706, 0.6878, 0.1289], ["O", 0.9536, 0.0502, 0.5428], ["O", 0.3417, 0.4817, 0.785], ["O", 0.4041, 0.1299, 0.6568], ["Zn", 0.2383, 0.9422, 0.3726], ["Si", 0.6234, 0.1934, 0.414], ["Si", 0.3481, 0.7755, 0.204], ["O", 0.2424, 0.8864, 0.9429], ["Zn", 0.0325, 0.6915, 0.4361], ["Zn", 0.1783, 0.8338, 0.8007], ["O", 0.8675, 0.0211, 0.7696], ["Zn", 0.1916, 0.1563, 0.4113], ["Zn", 0.4025, 0.1479, 0.3021], ["O", 0.2656, 0.2554, 0.2944], ["O", 0.1358, 0.4251, 0.1544], ["O", 0.6264, 0.0798, 0.4818], ["Zn", 0.8245, 0.1659, 0.2842], ["Zn", 0.8541, 0.3645, 0.1494], ["Zn", 0.2841, 0.3658, 0.8848], ["Zn", 0.6591, 0.5502, 0.9942]]}, "structure_after_r2scan": {"lattice_angstrom": [[12.278, -0.199, 0.168], [-0.199, 11.961, -0.011], [0.168, -0.011, 12.087]], "sites_fractional": [["O", 0.5663, 0.7005, 0.6901], ["Zn", 0.2844, 0.4831, 0.631], ["O", 0.9686, 0.5501, 0.8286], ["O", 0.9332, 0.8238, 0.8621], ["Zn", 0.5619, 0.0343, 0.6239], ["Zn", 0.8588, 0.2157, 0.809], ["Zn", 0.8797, 0.5888, 0.147], ["Zn", 0.8293, 0.5798, 0.5698], ["Zn", 0.0074, 0.1975, 0.6191], ["O", 0.8008, 0.2062, 0.6508], ["O", 0.3296, 0.0701, 0.422], ["O", 0.8918, 0.0279, 0.2528], ["O", 0.1371, 0.4372, 0.4187], ["Zn", 0.0529, 0.4188, 0.7832], ["O", 0.0109, 0.6578, 0.0766], ["O", 0.4375, 0.8557, 0.11], ["O", 0.4869, 0.9036, 0.5421], ["O", 0.0644, 0.7393, 0.6221], ["Si", 0.8207, 0.7631, 0.3515], ["O", 0.7614, 0.4451, 0.5184], ["O", 0.2652, 0.8522, 0.2493], ["Si", 0.4757, 0.3477, 0.999], ["Zn", 0.2865, 0.7373, 0.9782], ["O", 0.1508, 0.1467, 0.5707], ["Zn", 0.4907, 0.5761, 0.3227], ["O", 0.4138, 0.7069, 0.2925], ["O", 0.8029, 0.2191, 0.1226], ["O", 0.2355, 0.2175, 0.8232], ["O", 0.3997, 0.1215, 0.1443], ["Zn", 0.7051, 0.7749, 0.6611], ["O", 0.7805, 0.4901, 0.0635], ["O", 0.0604, 0.8735, 0.1356], ["Zn", 0.2167, 0.757, 0.5957], ["Zn", 0.8223, 0.3013, 0.5208], ["O", 0.9327, 0.8192, 0.402], ["Zn", 0.9304, 0.8011, 0.092], ["Zn", 0.3238, 0.6405, 0.783], ["O", 0.7831, 0.6587, 0.4273], ["Zn", 0.4509, 0.1371, 0.8229], ["O", 0.4153, 0.7362, 0.8772], ["Zn", 0.0969, 0.1775, 0.8926], ["Zn", 0.0505, 0.4989, 0.2947], ["Zn", 0.2844, 0.3691, 0.4194], ["Zn", 0.0739, 0.6091, 0.9377], ["O", 0.321, 0.8684, 0.7031], ["Zn", 0.8589, 0.468, 0.9142], ["O", 0.4473, 0.2906, 0.8798], ["O", 0.1152, 0.656, 0.3264], ["Si", 0.095, 0.3863, 0.0421], ["Zn", 0.3387, 0.9925, 0.0642], ["O", 0.7245, 0.8581, 0.3466], ["O", 0.1494, 0.4507, 0.931], ["O", 0.6048, 0.5036, 0.3725], ["O", 0.9655, 0.3929, 0.0263], ["O", 0.9787, 0.3282, 0.5306], ["Zn", 0.6292, 0.911, 0.4621], ["O", 0.8196, 0.8998, 0.0566], ["Zn", 0.2594, 0.2015, 0.1225], ["O", 0.8932, 0.4716, 0.2661], ["Zn", 0.062, 0.0212, 0.2042], ["O", 0.0073, 0.0351, 0.9279], ["Si", 0.0532, 0.4431, 0.5263], ["O", 0.7644, 0.1377, 0.9169], ["Zn", 0.4467, 0.7698, 0.6265], ["Zn", 0.5708, 0.7269, 0.8483], ["Zn", 0.9623, 0.6964, 0.7403], ["Zn", 0.7778, 0.8076, 0.9259], ["O", 0.7508, 0.2394, 0.3843], ["O", 0.3584, 0.3554, 0.065], ["Zn", 0.3468, 0.9861, 0.5647], ["O", 0.5643, 0.3821, 0.6725], ["O", 0.3242, 0.3404, 0.5679], ["O", 0.2073, 0.8969, 0.5178], ["Zn", 0.9522, 0.984, 0.3984], ["Zn", 0.8107, 0.0395, 0.6156], ["O", 0.6507, 0.0179, 0.1168], ["O", 0.8195, 0.6819, 0.6839], ["Zn", 0.7647, 0.5065, 0.362], ["Zn", 0.6039, 0.4365, 0.5191], ["O", 0.1019, 0.0381, 0.3536], ["Zn", 0.263, 0.6212, 0.3297], ["O", 0.5217, 0.4729, 0.9577], ["Zn", 0.7479, 0.927, 0.2032], ["O", 0.6429, 0.8853, 0.8824], ["Zn", 0.0909, 0.9822, 0.5841], ["Zn", 0.5601, 0.9301, 0.0158], ["Zn", 0.7139, 0.2727, 0.9891], ["Zn", 0.8101, 0.0622, 0.0434], ["Zn", 0.1193, 0.9559, 0.0057], ["O", 0.5593, 0.1749, 0.2951], ["O", 0.5729, 0.2868, 0.0607], ["O", 0.4488, 0.0154, 0.9296], ["O", 0.1234, 0.454, 0.6397], ["Zn", 0.3916, 0.8983, 0.8408], ["O", 0.6882, 0.6749, 0.9322], ["O", 0.0752, 0.9496, 0.744], ["O", 0.1342, 0.2584, 0.0356], ["O", 0.1857, 0.6929, 0.8544], ["O", 0.6986, 0.925, 0.6139], ["O", 0.8386, 0.7274, 0.2219], ["Si", 0.9651, 0.9536, 0.824], ["Zn", 0.6735, 0.28, 0.7263], ["O", 0.1906, 0.0565, 0.1093], ["Zn", 0.4594, 0.2646, 0.604], ["Zn", 0.2549, 0.2052, 0.6687], ["Zn", 0.1268, 0.7404, 0.1856], ["Zn", 0.2866, 0.4102, 0.1974], ["Zn", 0.5583, 0.142, 0.138], ["O", 0.0081, 0.2583, 0.7792], ["Zn", 0.6957, 0.0245, 0.8229], ["O", 0.7597, 0.3538, 0.8534], ["Zn", 0.4954, 0.449, 0.7946], ["O", 0.5587, 0.281, 0.4815], ["O", 0.9775, 0.549, 0.5036], ["O", 0.324, 0.6457, 0.6118], ["O", 0.6006, 0.1273, 0.7491], ["O", 0.3476, 0.4909, 0.322], ["O", 0.2824, 0.6864, 0.1262], ["O", 0.9509, 0.05, 0.5439], ["O", 0.3434, 0.4807, 0.7829], ["O", 0.3993, 0.1222, 0.6626], ["Zn", 0.2339, 0.9449, 0.3668], ["Si", 0.6236, 0.1917, 0.408], ["Si", 0.3612, 0.78, 0.1937], ["O", 0.2491, 0.8946, 0.9436], ["Zn", 0.0269, 0.7069, 0.47], ["Zn", 0.1805, 0.8467, 0.7954], ["O", 0.8621, 0.0097, 0.7696], ["Zn", 0.1924, 0.1597, 0.414], ["Zn", 0.4, 0.1474, 0.3037], ["O", 0.2698, 0.2599, 0.2952], ["O", 0.1354, 0.4422, 0.1595], ["O", 0.631, 0.0766, 0.4759], ["Zn", 0.8182, 0.1614, 0.2682], ["Zn", 0.8581, 0.3664, 0.1468], ["Zn", 0.2803, 0.3604, 0.8788], ["Zn", 0.6545, 0.5403, 0.9995]]}, "run_times": ["r²SCAN and HSE06 on the channel's crystal in our DFT code (8 atoms): 8 s on 16 vCPUs (Intel Xeon).", "melt, quench and vibrations of the glass with PET-MAD, 6 runs (137 atoms): 2,350 to 3,089 s each on 4 vCPUs (AMD EPYC).", "r²SCAN relaxation of the glass in our DFT code, 6 runs (137 atoms): 147 to 1,502 s each on 16 vCPUs (AMD EPYC, Intel Xeon).", "levels of the glass in our DFT code, once with HSE06 and twice with dielectric-dependent PBE0, 6 runs (137 atoms): 474 to 1,198 s each on 16 vCPUs (AMD EPYC, Intel Xeon).", "melt and quench of the insulator on the channel with PET-MAD, 10 runs (308 atoms): 936 to 1,914 s each on 16 vCPUs (AMD EPYC, Intel Xeon).", "r²SCAN relaxation of the stack in our DFT code, 10 runs (404 atoms): 224 to 579 s each on 16 vCPUs (AMD EPYC, Intel Xeon)."]}